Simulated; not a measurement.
{"formula": "Y2Ni3PtIn2", "space_group": "P3m1", "property": "plasma frequency and Fermi velocity", "method": {"name": "r²SCAN", "program": "The DFT code and BoltzTraP2 26.3.1", "known_error": "In our tests on 28 metals, its plasma frequencies missed the measured ones by 13% in the median and were mostly too high, most of all in the magnets Fe and FeSn, at 1.7 and 2.6 times the measured."}, "notes": ["BoltzTraP2 interpolated the bands from 415 irreducible k-points. The sums over the Fermi surface are at 300 K, without spin–orbit coupling. The plasma frequency is Drude's, unscreened. All electrons are taken to have one mean free path λ, which isn't calculated. Correlations that make electrons heavier are left out."], "values": {"plasma_frequency_eV": 4.39, "rms_fermi_velocity_1e5_m_per_s": 4.48, "resistivity_times_mean_free_path_1e-16_ohm_m2": 12.3, "lowest_plasma_frequency_eV": 3.63, "highest_plasma_frequency_eV": 4.72, "resistivity_times_mean_free_path_along_best_axis_1e-16_ohm_m2": 10.7, "resistivity_times_mean_free_path_along_worst_axis_1e-16_ohm_m2": 17.9}, "structure": {"cell": {"a": 4.422, "c": 8.637}, "sites": [["Y", "1a", 0, 0, 0], ["Y", "1b", "1/3", "2/3", 0.4899], ["Ni", "1a", 0, 0, 0.3285], ["Ni", "1a", 0, 0, 0.6519], ["Ni", "1b", "1/3", "2/3", 0.1683], ["Pt", "1b", "1/3", "2/3", 0.8392], ["In", "1c", "2/3", "1/3", 0.2482], ["In", "1c", "2/3", "1/3", 0.7305]], "relaxed_in": "r²SCAN", "starting_structure": "a calculated one from the Open Quantum Materials Database"}, "ground_state": {"method": "r²SCAN", "program": "dft", "energy_above_hull_meV_per_atom": 115, "magnetic_order": "none"}, "notes_on_the_results": {"notes": ["The plasma frequency is 4.72 eV in the ab plane and 3.63 along c, with a root mean square of 4.39. On their own k-mesh, these sums have 0.67 states per eV and atom at the Fermi level.", "The resistivity times λ is 10.7 × 10⁻¹⁶ Ω m² in the ab plane and 17.9 along c, with a harmonic mean of 12.3."]}, "run_times": {"this_property": ["r²SCAN single point with band energies (8 atoms, 375 k-points, bands at 69 k-points): 12 s on 4 vCPUs (AMD EPYC).", "r²SCAN single point with band energies, 4 runs (8 atoms, 375 k-points): from 10 s (bands at 192 k-points) to 18 s (bands at 320 k-points) on 16 vCPUs (AMD EPYC), summing to 58 s.", "BoltzTraP2, band interpolation and Boltzmann transport, 3 runs (8 atoms, 5 bands): from 4 s (69 irreducible k-points) to 5 s (415 irreducible k-points) on 4 vCPUs (AMD EPYC), summing to 13 s.", "Together these used 17 vCPU-minutes."]}}